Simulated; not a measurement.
{"formula": "La2CuGaSe5", "space_group": "Cmc2_1", "property": "point defect", "of": {"defect": "Mg on La's site", "site": ["La", "4a", 0, 0.1174, 0]}, "method": {"name": "r²SCAN+rVV10 supercell at one k-point, searched from several starting structures in PBEsol, corrected for its size, and set against HSE06's band edges", "program": "VASP 6.6.1, with our DFT code for the band edges and the permittivity, and pydefect 0.10.1 for the correction", "known_error": "Twenty-four acceptors' levels were 0.26 eV from measured ones on average, and mostly too deep; formation energies were 0.5 eV off for Schottky and Frenkel pairs, nearly all in halides, and a like calculation of neutral oxygen vacancies was 0.8 eV off."}, "notes": ["Only the nearest neighbours are listed, so longer bonds may be left out.", "The remaining notes are on the crystal's structure and ground state.", "r²SCAN+rVV10 puts Cu's and Ag's filled d levels too high, so such a compound's gap is typically 0.6 to 1.1 eV too narrow, and can close."], "caution": "Some of these results are doubtful; see the notes after them.", "structure": {"cell": {"a": 4.085, "b": 17.989, "c": 11.919}, "sites": [["La", "4a", 0, 0.1174, 0], ["La", "4a", 0, 0.1323, 0.3838], ["Cu", "4a", 0, 0.2457, 0.6018], ["Ga", "4a", 0, 0.4259, 0.2312], ["Se", "4a", 0, 0.0434, 0.6251], ["Se", "4a", 0, 0.2933, 0.0264], ["Se", "4a", 0, 0.3136, 0.3373], ["Se", "4a", 0, 0.3614, 0.6894], ["Se", "4a", 0, 0.4992, 0.903]], "relaxed_in": "r²SCAN+rVV10", "starting_structure": "a calculated one from the Alexandria database"}, "values": {"host_band_gap_eV": 1.4, "stable_charges": [0, -1], "transition_levels": [{"charges": "0/-1", "above_valence_band_eV": 0.03, "below_conduction_band_eV": 1.37, "kind": "shallow acceptor"}], "formation_energy_with_fermi_level_at_valence_band_top_eV": {"0": 2.01, "-1": 2.04}, "formation_energy_with_fermi_level_in_mid_gap_eV": 1.34, "growth_for_these_energies": {"favours_the_defect": "most", "chemical_potentials_from_elements_at_0_K_eV": {"Mg": -2.58, "La": -5.12}, "in_equilibrium_with": ["the phases into which the crystal would decompose, in its place", "solid La₂Se₃ (structure by analogy)", "solid CuGaSe₂ from the Materials Project", "solid La₁₀Se₁₉ from the Materials Project", "solid LaCuSe₂ from the Materials Project", "solid La₃MgGaSe₇ (structure by analogy)"]}}, "ground_state": {"method": "r²SCAN+rVV10", "program": "our DFT code", "energy_above_hull_meV_per_atom": 43, "magnetic_order": "none"}, "notes_on_the_results": {"notes": ["Charges from +1 to −1 were calculated, in a supercell of 54 atoms whose images lie 10.9 Å apart. There, at one mean-value k-point, away from Γ, VASP relaxed nine defect structures with PBEsol, and then, with r²SCAN+rVV10, the best at each charge that the defect held. A relaxation stops, often at its first step in the second functional, once it is predicted to gain under 4 meV more in the first or 8 meV in the second, and that gain is counted. One that runs out of steps may have up to 50 meV left. The size correction (after Kumagai and Oba) uses a static permittivity of 16.7 to 18.6 by axis. Of two sites it is on the one that is lowest at a charge of −1, by 0.13 eV in PBEsol. Its other charges were started only there, and on another site its levels may differ.", "Aligned by the mean electrostatic potential, HSE06's valence-band top lies 0.34 eV below r²SCAN+rVV10's, and its conduction-band bottom 0.20 eV above r²SCAN+rVV10's, whose gap is 0.87 eV with the supercell's settings. Unless it is said below, a deep level stays put while those edges move, so its depth changes by that edge's shift.", "The level (0/−1) is shallow: no deeper state of its hole was found by a search that began in PBEsol, and a hydrogen-like model with a calculated band mass of 0.67 free-electron masses binds it by roughly 0.03 eV.", "At a charge of −1, it has 5 Se at 2.68 to 2.97 Å and 2 Cu at 2.94 Å, where La had 8 Se at 3.07 to 3.25 Å and 2 Cu at 3.42 Å (of which 3 Se are now 3.72 to 3.88 Å away), and lies 0.7 Å off the site.", "These energies put the crystal 43 meV per atom above its competing phases of other formulas, so it is taken as level with them, which narrows the chemical potentials' range or fixes them.", "Much of the conduction-band bottom lies on La, whose 4f levels r²SCAN+rVV10 misplaces, so the defect's levels are less sure than usual."]}, "run_times": {"this_property": ["Our DFT code, r²SCAN single point, 2 runs (18 atoms): 20 s (24 k-points) and 55 s (120 k-points) on 4 vCPUs (AMD EPYC).", "Our DFT code, r²SCAN single point with band energies (18 atoms, 81 k-points, bands at 86 k-points): 35 s on 16 vCPUs (AMD EPYC).", "Our DFT code, r²SCAN single point with band energies, 2 runs (18 atoms, 81 k-points, bands at 4 k-points): 42 to 49 s each on 4 vCPUs (AMD EPYC).", "Our DFT code, HSE06 single point (18 atoms, 60 k-points): 5.3 min on 32 vCPUs (AMD EPYC).", "Our DFT code, r²SCAN DFPT Γ-point phonons, permittivity and Born charges with their ground state (18 atoms, 81 k-points, 192-point k-mesh for the density and further k-points of its own for the field's response): 5.6 min on 16 vCPUs (AMD EPYC).", "pydefect, finite-size charge corrections, 8 runs: 2 s each on 4 vCPUs (AMD EPYC), summing to 16 s.", "Its runs, timed or not, include those on the perfect crystal, and any on an element, but not those behind its hull of competing phases."]}}